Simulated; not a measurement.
{"formula": "GeIrTe", "space_group": "P2_1", "property": "electric field gradients and quadrupole couplings", "method": {"name": "r²SCAN", "program": "dft", "known_error": "These runs use's own PAW data, which differ from the ground state's."}, "notes": ["The gradients are for atoms at rest. Vzz is the tensor's principal value of largest size. A coupling is the size of eQVzz/h, for the isotope's tabulated quadrupole moment Q (Stone, IAEA, INDC(NDS)-0833, 2021). A site's number counts its element's sites in the structure's order.", "Spin–orbit coupling is left out, which can move the gradients at and beside Ir and Te. In our tests it moved some heavy elements' by next to nothing, and Bi's in Bi₂Se₃ by over half.", "The remaining notes are on the crystal's structure and ground state.", "With spin–orbit coupling a gap in r²SCAN is usually too narrow, so it needn't be nearer the real one than the gap without."], "caution": "Some of these results are doubtful; see the notes after them.", "values": {"sites": {"Ge1": {"Vzz_1e21_V_per_m2": 15.5, "asymmetry": 0.57, "isotope": "73Ge", "quadrupole_coupling_size_MHz": 73.4, "highest_NQR_line_MHz": 11.9}, "Ge2": {"Vzz_1e21_V_per_m2": -19.3, "asymmetry": 0.4, "isotope": "73Ge", "quadrupole_coupling_size_MHz": 91.5, "highest_NQR_line_MHz": 15.1}, "Ir1": {"Vzz_1e21_V_per_m2": 17.2, "asymmetry": 0.83, "Vzz_axis": "at 38° to its shortest bond (to Ge)", "isotope": "191Ir", "quadrupole_coupling_size_MHz": 338, "highest_NQR_line_MHz": 188}, "Ir2": {"Vzz_1e21_V_per_m2": 15.1, "asymmetry": 0.34, "Vzz_axis": "at 88° to its shortest bond (to Ge)", "isotope": "191Ir", "quadrupole_coupling_size_MHz": 297, "highest_NQR_line_MHz": 151}, "Te1": {"Vzz_1e21_V_per_m2": -14.7, "asymmetry": 0.3}, "Te2": {"Vzz_1e21_V_per_m2": 21.6, "asymmetry": 0.4}}}, "structure": {"cell": {"a": 6.414, "b": 6.376, "c": 6.523, "beta": 114.2}, "sites": [["Ge", "2a", 0.145, 0, 0.1348], ["Ge", "2a", 0.3515, 0.4929, 0.4228], ["Ir", "2a", 0.269, 0.648, 0.0507], ["Ir", "2a", 0.2769, 0.1464, 0.5347], ["Te", "2a", 0.1551, 0.7635, 0.6237], ["Te", "2a", 0.3361, 0.2672, 0.9362]], "relaxed_in": "r²SCAN", "starting_structure": "a calculated one from the Alexandria database"}, "ground_state": {"method": "r²SCAN", "program": "dft", "energy_above_hull_meV_per_atom": 97, "magnetic_order": "none"}, "notes_on_the_results": {"notes": ["By Löwdin's projections in the DFT code, Ir1's d orbitals hold 8.09 electrons, and dxy + dx²−y² − (dxz + dyz)/2 − dz² is +0.09, with z along the axis of Vzz; Ir2's d orbitals hold 8.09 electrons, and dxy + dx²−y² − (dxz + dyz)/2 − dz² is +0.07, with z along the axis of Vzz. These counts move charge from anions to cations, so they compare only between sites with like neighbours, and to about 0.03 electron. A positive imbalance makes Vzz more positive, but uneven p orbitals, which aren't counted, often outweigh it.", "The gradient at Ir1 and Ir2 is less sure than the known error says.", "Where the asymmetry is near 1, Vzz's sign and axis say little.", "The remaining notes are on the crystal's structure and ground state.", "The crystal lies 97 meV per atom above another structure of this formula, one from Alexandria in space group P2_1/c.", "Without spin–orbit coupling, a narrow gap in r²SCAN of a compound of Sb, Te, Hg or Tl can be too wide as well as too narrow."]}, "run_times": {"this_property": ["r²SCAN single point with electric field gradients (12 atoms, 180 k-points): 89 s on 4 vCPUs (Intel Xeon).", "r²SCAN single point (12 atoms, 180 k-points): 92 s on 4 vCPUs (Intel Xeon).", "Together these used 12 vCPU-minutes."]}}